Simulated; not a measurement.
{"formula": "Ba8SbP4", "space_group": "F-43m", "property": "electric field gradients and quadrupole couplings", "method": {"name": "r²SCAN+rVV10", "program": "dft", "known_error": "In our tests on 74 crystals, none a known magnet or with a U, 83 quadrupole couplings lay typically 10% from the measured ones, but small ones can be far off, and in four salts with nearly degenerate d orbitals Fe's Mössbauer splittings were mostly 1.6 to 3 times too large."}, "notes": ["The gradients are for atoms at rest. Vzz is the tensor's principal value of largest size. A coupling is the size of eQVzz/h, for the isotope's tabulated quadrupole moment Q (Stone, IAEA, INDC(NDS)-0833, 2021). A site's number counts its element's sites in the structure's order.", "Spin–orbit coupling is left out, which can move the gradients at and beside Sb. In our tests it moved some heavy elements' by next to nothing, and Bi's in Bi₂Se₃ by over half.", "The gradients are those of the magnetic state, whose order, uneven filling of the orbitals or slight distortion can give a site a gradient or an asymmetry that the structure's symmetry forbids. Where it makes a site's atoms differ, the largest is given. An NQR line leaves out the hyperfine field of that order, which would split it.", "The remaining notes are on the crystal's structure and ground state.", "r²SCAN+rVV10 can choose the wrong magnetic order, or give one to a crystal that really has none."], "caution": "The crystal's structure or ground state is in some doubt; see the notes after the results.", "values": {"sites": {"Ba1": {"Vzz_1e21_V_per_m2": -3.16, "asymmetry": 0.0, "Vzz_axis": "along ⟨111⟩ (towards a neighbouring Sb)", "isotope": "137Ba", "quadrupole_coupling_size_MHz": 18.0, "highest_NQR_line_MHz": 9.01}, "Ba2": {"Vzz_1e21_V_per_m2": 3.44, "asymmetry": 0.0, "Vzz_axis": "along ⟨111⟩", "isotope": "137Ba", "quadrupole_coupling_size_MHz": 19.6, "highest_NQR_line_MHz": 9.82}, "Sb": {"Vzz_1e21_V_per_m2": 0.0}, "P": {"Vzz_1e21_V_per_m2": -0.93, "asymmetry": 0.0}}}, "structure": {"cell": {"a": 13.528}, "sites": [["Ba", "16e", 0.1414, 0.1414, 0.1414], ["Ba", "16e", 0.6117, 0.6117, 0.6117], ["Sb", "4a", 0, 0, 0], ["P", "16e", 0.3784, 0.3784, 0.3784]], "relaxed_in": "r²SCAN+rVV10", "starting_structure": "a calculated one from the Alexandria database"}, "ground_state": {"method": "r²SCAN+rVV10", "program": "dft", "energy_above_hull_meV_per_atom": 134, "magnetic_order": "ferromagnetic", "kind_of_order_is_decided_in_this_method": false}, "notes_on_the_results": {"notes": ["The remaining notes are on the crystal's structure and ground state.", "The magnetic order is undecided, since a rougher run with opposed spins, which are slight within the atomic spheres, ended near or below parallel spins and wasn't followed up.", "In r²SCAN+rVV10, a gap as narrow as this crystal's is often half the real one, or less."]}, "run_times": {"this_property": ["r²SCAN+rVV10 single point with electric field gradients (13 atoms, 4×4×4 k-mesh, spin-polarised): 2.7 min on 4 vCPUs (Intel Xeon)."]}}